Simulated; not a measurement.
{"material": "amorphous SiO₂/largely crystalline HfO₂ with an oxide layer of 75% Y and 25% B", "family": "dipole layers between amorphous silica and largely crystalline hafnia", "design": {"dopant": "Y", "codopant": "B", "share": 25}, "added_cations_1e14_per_cm2": {"B": 1.81, "Y": 5.44}, "method": "Learned potentials made this structure. NEP89 quenched the two films, and PET-MAD relaxed them, and then, with every mass set to 25 u, melted the middle of the stack at 5000 K, held it at 3200 K for 4.5 ps, cooled it to 1400 K in 9 ps and then to 100 K, and relaxed it. r²SCAN at 500 eV (PAW, Γ point, dipole correction) then relaxed it for up to 12 steps, towards 0.12 eV/Å. Atoms tagged 0 stayed where the potentials put them, and those tagged 2 moved as one body. The undoped stacks' and crystalline oxides' values were calculated beforehand in the DFT code, with the same PAW files. A threshold shift is the vacuum step of a blank, which is the same stack with a layer of HfO₂, less this stack's.", "check_against_measurements": "This method missed its check: for six elements, differences between mean shifts were 0.32 V off, where 0.25 was allowed and predicting no change gives 0.44. That supports a large change's direction, and not its size. The other quantities are unchecked. No measured shift was compared for B. Measured with Y alone, in other stacks: −0.14 V for 0.1 nm of its oxide, and −0.22 V for 0.7 nm (Zheng et al., IEEE Transactions on Electron Devices, 2022).", "limits": "There is no silicon channel, gate metal or fixed charge, and the layer was put at the interface by hand. The potentials have no explicit long-range electrostatics. PET-MAD's energies favour large dipoles more than r²SCAN's do, so it probably exaggerates differences between layers. The slab's free faces can set its gap. The melt's height is fixed by an assumed volume for each oxide, which the added thickness mostly repeats.", "note": "This is one small glass. Its step scatters from glass to glass by 0.6 to 1.2 V, depending on the layer, so only the mean of many is a prediction. A state's shares are as the DFT code divides it among the atoms, and another division would give other shares.", "zero_of_the_shifts": "The blank only adds HfO₂ to HfO₂, which should shift nothing, yet its vacuum step lies 0.26 ± 0.05 V from that of the stack with no layer, for an unknown cause. So the zero of these shifts is unsure by about that much, and those from the blank were mostly more negative than the measured ones.", "threshold_shift_of_all_cells_V": {"mean": -0.289, "standard_error": 0.069, "cells": 127, "mean_from_the_stack_with_no_layer": -0.021}, "r2SCAN": {"vacuum_step_hafnia_less_silica_eV": -1.928, "slab_gap_eV": 2.208, "highest_filled_state_shares": {"O": 0.94, "Si": 0.06, "Hf": 0.0, "Y": 0.0, "B": 0.0}, "lowest_empty_state_shares": {"O": 0.45, "Si": 0.01, "Hf": 0.41, "Y": 0.13, "B": 0.0}, "threshold_shift_V": 0.576, "largest_force_left_eV_per_angstrom": 0.045, "dopants": {"B": {"effective_coordination_number": 3.0, "oxygen_bond_angstrom": 1.375, "share_of_its_oxygens_on_Si": 0.0, "share_of_its_oxygens_on_Hf": 0.5}, "Y": {"effective_coordination_number": 5.19, "oxygen_bond_angstrom": 2.257, "share_of_its_oxygens_on_Si": 0.38, "share_of_its_oxygens_on_Hf": 0.54}}, "Si_O_Si_bridges": 43, "oxygens_on_one_Si": 9, "O_O_bonds": 0}, "structure_from_the_learned_potentials": {"cell_angstrom": [10.5, 10.5, 29.0], "elements": "O O O O Si O O Si O Si O Si O O O O O Si Si O O Si Si Si O Si O O O Si O O O Si Si O O O Si O Si O O Si O Si O O Si O O O O O Si O O O O O O Si O Si Si O O O Si O O Si O O Hf O O O O O Hf O Hf Hf O O O Hf Hf O Hf Hf O O Hf Hf O O O O O O O O O Hf O O Hf Hf O O O O O O O Hf O O O Hf Hf Hf O Hf Hf O O O Hf O O O Hf O O O Hf O Hf O Hf O Y O O Y Y O B O O Y O O O Y Y O O O O B", "tags": "11101010110011101010101001111111010100000111000000000001100111001111000111221212221211212222211111112212122121221211212111211122221221122111212211111111111111111111", "positions_angstrom": [[3.61, 5.264, 11.911], [7.705, 8.193, 9.821], [10.048, 10.355, 11.803], [5.884, 2.443, 5.645], [0.485, 1.2, 11.619], [0.564, 1.267, 5.56], [7.073, 2.025, 12.457], [8.22, 1.629, 8.445], [8.983, 5.967, 9.415], [4.28, 5.107, 10.474], [4.979, 0.571, 7.411], [3.121, 4.092, 7.828], [5.407, 1.199, 14.37], [0.744, 9.14, 9.974], [2.057, 6.832, 14.504], [8.508, 2.124, 5.406], [1.384, 8.581, 12.558], [9.2, 8.319, 6.022], [1.609, 8.053, 9.132], [8.0, 7.351, 5.416], [5.588, 1.038, 9.941], [5.835, 0.018, 8.664], [0.199, 8.884, 11.473], [1.862, 1.843, 8.922], [3.276, 1.653, 5.776], [4.526, 7.709, 9.204], [8.318, 2.149, 10.028], [3.252, 4.893, 9.224], [0.166, 4.987, 11.385], [10.19, 6.244, 10.435], [8.365, 4.213, 12.131], [1.014, 6.621, 9.603], [7.012, 6.582, 7.693], [9.974, 4.151, 12.57], [3.934, 6.487, 6.315], [3.087, 8.209, 9.767], [9.583, 1.3, 7.642], [5.411, 6.386, 5.621], [4.66, 1.943, 6.595], [0.157, 7.94, 5.373], [6.974, 6.236, 6.092], [1.728, 1.186, 12.589], [3.172, 1.949, 9.877], [8.218, 2.669, 11.543], [1.915, 0.639, 7.831], [9.534, 1.0, 6.038], [1.792, 3.168, 7.96], [2.84, 7.321, 5.456], [8.152, 7.243, 8.654], [7.395, 0.229, 8.257], [2.162, 9.77, 5.57], [4.149, 7.168, 7.757], [7.429, 4.682, 5.774], [3.195, 5.057, 6.54], [1.643, 8.293, 5.953], [4.493, 1.932, 12.191], [5.102, 6.49, 10.116], [9.048, 9.944, 5.771], [7.467, 2.858, 7.687], [9.809, 7.49, 11.508], [5.183, 3.7, 10.45], [5.676, 2.376, 13.285], [4.41, 3.12, 7.684], [1.981, 0.748, 6.185], [4.612, 2.172, 10.545], [0.703, 1.619, 10.058], [5.402, 9.044, 9.053], [9.867, 2.43, 12.13], [7.337, 3.072, 6.079], [9.196, 7.953, 7.625], [1.437, 8.235, 7.55], [1.147, 8.105, 14.138], [7.476, 2.392, 16.188], [0.409, 8.716, 19.87], [2.151, 0.453, 23.199], [0.399, 6.852, 23.623], [2.957, 1.089, 15.889], [2.155, 9.7, 21.615], [7.106, 0.494, 19.639], [5.652, 9.707, 21.611], [9.15, 0.454, 23.197], [5.652, 7.18, 21.812], [9.39, 4.633, 19.527], [5.651, 0.457, 23.196], [5.174, 3.124, 17.712], [0.354, 2.122, 15.964], [5.651, 1.93, 21.806], [3.71, 1.658, 17.823], [7.403, 8.294, 22.095], [7.402, 4.411, 23.568], [5.651, 5.706, 23.2], [0.403, 3.039, 22.097], [3.903, 4.41, 23.572], [0.381, 3.326, 19.962], [8.703, 9.981, 19.58], [9.204, 2.151, 17.082], [9.095, 6.526, 18.482], [2.324, 3.273, 17.695], [3.908, 5.575, 19.172], [9.238, 0.132, 15.946], [0.402, 4.409, 23.568], [9.152, 7.175, 21.802], [1.853, 0.491, 18.144], [7.405, 6.854, 23.622], [7.341, 8.387, 19.816], [7.402, 3.044, 22.094], [2.152, 7.172, 21.809], [10.442, 8.951, 17.082], [3.9, 8.292, 22.099], [7.308, 7.168, 17.748], [7.402, 9.661, 23.57], [0.4, 9.659, 23.566], [7.523, 3.637, 19.861], [2.152, 1.922, 21.807], [3.921, 0.492, 19.54], [6.388, 5.467, 18.156], [3.9, 6.852, 23.627], [5.554, 4.155, 19.431], [9.153, 1.925, 21.807], [4.386, 5.805, 15.999], [3.798, 3.159, 19.975], [2.149, 4.384, 19.39], [3.901, 3.043, 22.097], [3.825, 6.812, 17.639], [5.292, 0.267, 17.456], [2.361, 9.637, 19.548], [2.151, 5.703, 23.2], [5.651, 4.458, 21.613], [3.901, 1.602, 23.623], [3.903, 9.661, 23.572], [1.124, 0.274, 16.323], [7.401, 1.604, 23.62], [9.149, 9.703, 21.612], [9.607, 0.878, 18.507], [5.551, 9.724, 19.297], [9.153, 4.452, 21.611], [0.402, 1.6, 23.626], [1.742, 5.835, 17.502], [0.534, 7.267, 18.382], [3.968, 8.485, 20.014], [9.151, 5.705, 23.194], [7.532, 6.361, 15.912], [0.403, 8.289, 22.094], [2.154, 4.451, 21.616], [8.144, 7.194, 14.001], [5.582, 3.827, 13.986], [5.448, 8.069, 17.824], [6.711, 0.291, 15.851], [4.01, 6.229, 13.745], [6.856, 9.013, 14.443], [5.746, 8.399, 13.866], [8.085, 9.187, 17.415], [1.697, 9.495, 14.875], [1.02, 4.255, 16.101], [2.37, 8.244, 18.008], [10.42, 4.399, 14.056], [9.732, 4.026, 17.543], [6.174, 4.345, 16.104], [3.342, 0.285, 13.801], [0.625, 5.837, 19.801], [5.997, 7.13, 13.358], [10.083, 7.875, 14.424], [4.463, 8.842, 13.87], [9.257, 9.543, 16.771]]}, "structure_after_r2SCAN": {"cell_angstrom": [10.5, 10.5, 29.0], "elements": "O O O O Si O O Si O Si O Si O O O O O Si Si O O Si Si Si O Si O O O Si O O O Si Si O O O Si O Si O O Si O Si O O Si O O O O O Si O O O O O O Si O Si Si O O O Si O O Si O O Hf O O O O O Hf O Hf Hf O O O Hf Hf O Hf Hf O O Hf Hf O O O O O O O O O Hf O O Hf Hf O O O O O O O Hf O O O Hf Hf Hf O Hf Hf O O O Hf O O O Hf O O O Hf O Hf O Hf O Y O O Y Y O B O O Y O O O Y Y O O O O B", "tags": "11101010110011101010101001111111010100000111000000000001100111001111000111221212221211212222211111112212122121221211212111211122221221122111212211111111111111111111", "positions_angstrom": [[3.545, 5.222, 11.853], [7.73, 8.081, 9.892], [10.038, 10.284, 11.758], [5.884, 2.443, 5.645], [0.456, 1.144, 11.574], [0.564, 1.267, 5.56], [7.074, 1.96, 12.35], [8.22, 1.629, 8.445], [9.047, 5.912, 9.271], [4.27, 5.105, 10.445], [4.979, 0.571, 7.411], [3.121, 4.092, 7.828], [5.396, 1.17, 14.178], [0.717, 9.125, 9.891], [1.925, 6.768, 14.387], [8.508, 2.124, 5.406], [1.443, 8.502, 12.389], [9.2, 8.319, 6.022], [1.645, 8.055, 9.11], [8.0, 7.351, 5.416], [5.61, 1.068, 9.901], [5.835, 0.018, 8.664], [0.202, 8.831, 11.379], [1.862, 1.843, 8.922], [3.276, 1.653, 5.776], [4.541, 7.717, 9.199], [8.348, 2.142, 9.99], [3.244, 4.903, 9.204], [0.194, 4.859, 11.17], [10.242, 6.164, 10.287], [8.365, 4.202, 11.995], [1.092, 6.603, 9.551], [7.012, 6.582, 7.693], [9.983, 4.116, 12.393], [3.934, 6.487, 6.315], [3.109, 8.251, 9.765], [9.583, 1.3, 7.642], [5.411, 6.386, 5.621], [4.66, 1.943, 6.595], [0.157, 7.94, 5.373], [6.974, 6.236, 6.092], [1.71, 1.155, 12.514], [3.172, 1.945, 9.84], [8.213, 2.644, 11.486], [1.915, 0.639, 7.831], [9.534, 1.0, 6.038], [1.792, 3.168, 7.96], [2.84, 7.321, 5.456], [8.152, 7.243, 8.654], [7.395, 0.229, 8.257], [2.162, 9.77, 5.57], [4.149, 7.168, 7.757], [7.429, 4.682, 5.774], [3.195, 5.057, 6.54], [1.643, 8.293, 5.953], [4.457, 1.919, 12.062], [5.081, 6.497, 10.121], [9.048, 9.944, 5.771], [7.467, 2.858, 7.687], [9.86, 7.383, 11.429], [5.201, 3.722, 10.386], [5.656, 2.346, 13.115], [4.41, 3.12, 7.684], [1.981, 0.748, 6.185], [4.618, 2.203, 10.45], [0.688, 1.598, 10.028], [5.418, 9.047, 9.055], [9.841, 2.383, 12.09], [7.337, 3.072, 6.079], [9.196, 7.953, 7.625], [1.437, 8.235, 7.55], [1.115, 8.109, 13.98], [7.651, 2.452, 15.585], [0.615, 8.702, 19.348], [2.356, 0.394, 22.614], [0.603, 6.792, 23.039], [3.081, 1.052, 15.576], [2.359, 9.64, 21.03], [7.381, 0.468, 19.134], [5.856, 9.648, 21.027], [9.355, 0.395, 22.612], [5.856, 7.121, 21.228], [9.58, 4.657, 18.968], [5.856, 0.397, 22.611], [5.389, 3.16, 17.175], [0.565, 2.199, 15.467], [5.856, 1.871, 21.221], [3.925, 1.7, 17.421], [7.607, 8.234, 21.51], [7.606, 4.352, 22.984], [5.855, 5.647, 22.616], [0.607, 2.98, 21.512], [4.107, 4.351, 22.987], [0.574, 3.328, 19.384], [8.965, 9.957, 18.98], [9.375, 2.264, 16.486], [9.284, 6.548, 17.884], [2.549, 3.312, 17.161], [4.12, 5.571, 18.761], [9.441, 0.161, 15.382], [0.606, 4.35, 22.984], [9.356, 7.116, 21.218], [1.998, 0.618, 17.836], [7.609, 6.794, 23.038], [7.596, 8.383, 19.243], [7.607, 2.984, 21.51], [2.356, 7.113, 21.224], [10.541, 9.033, 16.733], [4.105, 8.232, 21.514], [7.516, 7.19, 17.11], [7.606, 9.602, 22.986], [0.604, 9.6, 22.981], [7.725, 3.634, 19.277], [2.356, 1.863, 21.223], [4.16, 0.432, 19.075], [6.563, 5.552, 17.668], [4.104, 6.793, 23.042], [5.753, 4.172, 18.872], [9.357, 1.866, 21.223], [4.509, 5.914, 15.636], [3.994, 3.092, 19.378], [2.332, 4.411, 18.843], [4.105, 2.983, 21.512], [4.048, 6.913, 17.31], [5.534, 0.344, 17.01], [2.58, 9.628, 19.002], [2.355, 5.643, 22.616], [5.855, 4.399, 21.029], [4.105, 1.543, 23.038], [4.107, 9.601, 22.988], [1.225, 0.364, 16.029], [7.605, 1.544, 23.036], [9.353, 9.644, 21.028], [9.779, 0.922, 17.857], [5.802, 9.73, 18.757], [9.357, 4.393, 21.026], [0.606, 1.541, 23.042], [1.978, 5.829, 17.153], [0.7, 7.272, 17.874], [4.184, 8.387, 19.394], [9.356, 5.646, 22.61], [7.661, 6.36, 15.313], [0.607, 8.229, 21.51], [2.358, 4.392, 21.031], [8.218, 7.244, 13.318], [5.579, 3.828, 13.681], [5.688, 8.142, 17.264], [6.936, 0.294, 15.378], [3.971, 6.43, 13.521], [6.948, 9.064, 13.893], [5.82, 8.386, 13.474], [8.193, 9.218, 16.775], [1.771, 9.459, 14.666], [1.287, 4.359, 15.618], [2.524, 8.299, 17.437], [10.402, 4.494, 13.843], [9.934, 4.096, 17.011], [6.359, 4.43, 15.604], [3.397, 0.225, 13.559], [0.758, 5.867, 19.324], [6.031, 7.099, 13.017], [10.024, 8.01, 14.183], [4.512, 8.788, 13.571], [9.403, 9.569, 16.197]]}, "run_times": ["melt and quench of 2 cells with the learned potential PET-MAD, 64 runs (164 atoms): 1,966 to 5,581 s each on 4 vCPUs (AMD EPYC, Intel Xeon).", "r²SCAN relaxation, 127 runs (164 atoms): 121 to 955 s each on 16 vCPUs (AMD EPYC, Intel Xeon).", "HSE06 single point, 4 runs (164 atoms): 541 to 671 s each on 16 vCPUs (AMD EPYC)."]}